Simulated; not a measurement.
{"formula": "Mg5Rh6Ga", "space_group": "Immm", "property": "plasma frequency and Fermi velocity", "method": {"name": "r²SCAN", "program": "The DFT code and BoltzTraP2 26.3.1", "known_error": "In our tests on 28 metals, its plasma frequencies missed the measured ones by 13% in the median and were mostly too high, most of all in the magnets Fe and FeSn, at 1.7 and 2.6 times the measured."}, "notes": ["BoltzTraP2 interpolated the bands from 4063 irreducible k-points. The sums over the Fermi surface are at 300 K, without spin–orbit coupling. The plasma frequency is Drude's, unscreened. All electrons are taken to have one mean free path λ, which isn't calculated. Correlations that make electrons heavier are left out."], "structure": {"cell": {"a": 4.34, "b": 6.151, "c": 13.014}, "sites": [["Mg", "2a", 0, 0, 0], ["Mg", "4i", 0, 0, 0.3287], ["Mg", "4j", 0.5, 0, 0.1652], ["Rh", "4h", 0, 0.2371, 0.5], ["Rh", "8l", 0, 0.2565, 0.1625], ["Ga", "2d", 0.5, 0, 0.5]], "relaxed_in": "r²SCAN", "starting_structure": "a calculated one from the Alexandria database"}, "values": {"plasma_frequency_eV": 5.89, "rms_fermi_velocity_1e5_m_per_s": 6.78, "resistivity_times_mean_free_path_1e-16_ohm_m2": 9.94, "lowest_plasma_frequency_eV": 5.69, "highest_plasma_frequency_eV": 6.0, "resistivity_times_mean_free_path_along_best_axis_1e-16_ohm_m2": 9.61, "resistivity_times_mean_free_path_along_worst_axis_1e-16_ohm_m2": 10.6}, "ground_state": {"method": "r²SCAN", "program": "dft", "energy_above_hull_meV_per_atom": 0, "magnetic_order": "none"}, "notes_on_the_results": {"notes": ["The plasma frequency is 6.00 eV along b, 5.98 along a and 5.69 along c, with a root mean square of 5.89. On their own k-mesh, these sums have 0.42 states per eV and atom at the Fermi level.", "The resistivity times λ is 9.61 × 10⁻¹⁶ Ω m² along a, 9.64 along b and 10.6 along c, with a harmonic mean of 9.94."]}, "run_times": {"this_property": ["r²SCAN single point with band energies, 13 runs (12 atoms, 243 k-points): from 10 s (bands at 77 k-points) to 32 s (bands at 1,016 k-points) on 16 vCPUs (AMD EPYC), summing to 4.2 min.", "BoltzTraP2, band interpolation and Boltzmann transport, 4 runs (12 atoms, 9 bands): from 14 s (192 irreducible k-points) to 21 s (1,331 irreducible k-points) on 4 vCPUs (AMD EPYC), summing to 68 s.", "BoltzTraP2, band interpolation and Boltzmann transport (12 atoms, 9 bands, 4,063 irreducible k-points): 67 s on 32 vCPUs (Intel Xeon).", "Together these used 1.8 vCPU-hours."]}}